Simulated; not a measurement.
{"formula": "C12H14CaN4O8", "space_group": "C2/c", "property": "Bader charges", "method": {"name": "r²SCAN+rVV10, with Bader's analysis of the density", "program": "our DFT code", "known_error": "In our tests on over 100 crystals, our DFT code's and VASP's mean charges of an element differed by 0.01 e in the median, and by about 0.3 e at most, in perchlorates, where our DFT code's match a calculation with all the electrons."}, "notes": ["Sites are numbered by element in the order of the structure's list, and are given only where an element's atoms differ by 0.05 e or more.", "A Bader charge is not an oxidation state: in a salt it's usually smaller, and in an alloy it also counts how the atoms share the space.", "Our own script averages the atoms' charges, and gives any maximum of the density on a bond between two like atoms of a non-metal or metalloid to those atoms.", "The remaining notes are on the crystal's structure and ground state.", "In a crystal of molecules, the gap in r²SCAN+rVV10 was typically 35 to 45% narrower than by G₀W₀ in our tests."], "structure": {"cell": {"a": 13.419, "b": 8.24, "c": 15.647, "beta": 113.36}, "sites": [["Ca", "4e", 0, 0.152, 0.25], ["C", "8f", -0.0015, 0.2132, 0.0329], ["C", "8f", 0.0278, 0.275, 0.5556], ["C", "8f", 0.1085, 0.3928, 0.5882], ["C", "8f", 0.1298, 0.3712, 0.4437], ["C", "8f", 0.1597, 0.4419, 0.5313], ["C", "8f", 0.1866, 0.4229, 0.3826], ["O", "8f", 0.1042, 0.0884, 0.8308], ["O", "8f", 0.1453, 0.3363, 0.2974], ["O", "8f", 0.1381, -0.0003, 0.2146], ["O", "8f", 0.2248, 0.2102, 0.7935], ["N", "8f", 0.0514, 0.2593, 0.4116], ["N", "8f", 0.156, 0.101, 0.7794], ["H", "8f", 0.0154, 0.2332, 0.903], ["H", "8f", 0.0625, 0.1237, 0.062], ["H", "8f", 0.1301, 0.446, 0.6566], ["H", "8f", 0.1763, 0.446, 0.8697], ["H", "8f", 0.2009, 0.3272, 0.2712], ["H", "8f", 0.222, 0.5347, 0.5528], ["H", "8f", 0.2739, 0.4009, 0.419]], "relaxed_in": "r²SCAN+rVV10", "starting_structure": "a measured one from the Crystallography Open Database"}, "values": {"mean_charges_e": {"Ca": 1.64, "C": 0.25, "O": -0.74, "N": -0.24, "H": 0.16}, "charges_of_unlike_sites_e": {"C1": 0.51, "C2": -0.03, "C3": -0.03, "C4": 0.55, "C5": -0.03, "C6": 0.51, "O1": -0.59, "O2": -1.22, "O3": -0.59, "O4": -0.55, "N1": -1.35, "N2": 0.87, "H1": 0.1, "H2": 0.08, "H3": 0.08, "H4": 0.07, "H5": 0.64, "H6": 0.09, "H7": 0.05}, "mean_basin_volumes_Å3": {"Ca": 11.6, "C": 9.8, "O": 15.6, "N": 10.5, "H": 5.7}}, "ground_state": {"method": "r²SCAN+rVV10", "program": "our DFT code", "energy_above_hull_meV_per_atom": 411, "magnetic_order": "none"}, "notes_on_the_results": {"notes": ["The basins leave out 5% of the cell, where the density is under 0.001 electrons per bohr³.", "The remaining notes are on the crystal's structure and ground state.", "Its volume ends 6% smaller than in the measured structure from which it began. The calculation leaves out thermal and zero-point expansion."]}, "run_times": {"this_property": ["Our DFT code, r²SCAN+rVV10 single point with Bader charges (78 atoms, 64 k-points): 59 s on 16 vCPUs (Intel Xeon)."]}}